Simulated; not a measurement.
{"formula": "CdS", "space_group": "R3m", "property": "phonon spectrum", "method": {"name": "harmonic phonons by finite displacements in r²SCAN+rVV10", "program": "The DFT code for the forces and phonopy 4.13 for the dynamical matrices, with our own scripts for the force constants, their interpolation and the sums", "known_error": "In our tests of r²SCAN on insulators without moments, the highest optical frequency at Γ, without any longitudinal shift, was typically 1.3% from the measured one (91 crystals) and the entropy at 298 K 1.2% (62), with nine in ten within about 6 and 4%, but one soft polar mode was 30% too low. Those tests had phonopy's usual interpolation, and not this one, which hasn't been tested against measurement. It's least sure for the softest sound waves, which it can make too stiff or too soft, and so for the displacements, above all in layers, chains or molecules."}, "notes": ["The force constants are from frozen waves at 4 distinct wavevectors, on a superlattice that is at least 8 Å across.", "The LO–TO splitting is from Born charges and ε∞ found by perturbation theory with r²SCAN.", "On a superlattice under 10 Å across the displacements may be off by 5% or more, since it has few of the long waves on which they rest.", "The sums over the modes are given whether or not the crystal survives to each temperature, and leave out anharmonicity and thermal expansion.", "An instability between the calculated wavevectors could be missed, as could a weak one to a uniform strain.", "The Debye temperature is that of a Debye spectrum with the same mean frequency, and can lie far from the usual one, which rests on the sound waves.", "Wavevectors q are in the reciprocal axes of the conventional cell.", "The remaining notes are on the crystal's structure and ground state.", "The gap in r²SCAN+rVV10 is typically 20 to 30% too narrow, by our tests."], "values": {"has_imaginary_modes": false, "highest_frequency_cm-1": 301, "optical_frequencies_at_gamma_cm-1": [25, 25, 25, 25, 36, 36, 37, 37, 39, 39, 70, 71, 119, 120, 136, 233, 235, 235, 240, 240, 240, 240, 249, 249, 250, 250, 253, 253, 298, 298, 300, 300, 301], "frequencies_at_zone_boundary_cm-1": {"q = (0, 0, 3/2)": [14, 14, 14, 14, 32, 32, 32, 32, 37, 37, 38, 38, 39, 39, 99, 99, 132, 132, 236, 236, 237, 237, 244, 244, 246, 246, 252, 252, 253, 253, 297, 298, 298, 299, 301, 301], "q = (0, 1/2, 1)": [38, 42, 45, 45, 47, 50, 50, 51, 60, 61, 63, 64, 132, 132, 134, 139, 143, 147, 254, 255, 260, 260, 265, 267, 271, 271, 275, 276, 277, 278, 291, 293, 294, 298, 299, 301], "q = (1/2, 0, 1/2)": [40, 41, 46, 48, 49, 49, 51, 51, 53, 55, 67, 67, 130, 133, 135, 139, 144, 146, 256, 256, 258, 260, 265, 266, 270, 274, 275, 275, 277, 279, 291, 292, 295, 297, 300, 301]}, "dispersion_cm-1": {"(ζ, 0, 0)": {"ζ = 0": [0, 0, 0, 25, 25, 25, 25, 36, 36, 37, 37, 39, 39, 70, 71, 119, 120, 136, 233, 235, 240, 240, 240, 240, 249, 249, 249, 249, 253, 253, 298, 298, 298, 300, 300, 301], "ζ = 3/4*": [32, 33, 33, 40, 42, 44, 46, 48, 49, 61, 72, 78, 92, 102, 113, 118, 130, 132, 247, 247, 247, 249, 255, 256, 259, 263, 263, 264, 269, 271, 292, 293, 294, 294, 297, 298], "ζ = 3/2": [38, 42, 45, 45, 47, 50, 50, 51, 60, 61, 63, 64, 132, 132, 134, 139, 143, 147, 254, 255, 260, 260, 265, 267, 271, 271, 275, 276, 277, 278, 291, 293, 294, 298, 299, 301]}, "(ζ, ζ, 0)": {"ζ = 0": [0, 0, 0, 25, 25, 25, 25, 36, 36, 37, 37, 39, 39, 70, 71, 119, 120, 136, 233, 235, 240, 240, 240, 240, 249, 249, 249, 249, 253, 253, 298, 298, 298, 300, 300, 301], "ζ = 1/3*": [39, 46, 47, 48, 49, 56, 83, 84, 87, 87, 89, 90, 127, 129, 129, 130, 130, 132, 267, 268, 269, 269, 269, 270, 273, 274, 275, 275, 281, 282, 284, 285, 291, 291, 293, 293], "ζ = 1/2": [38, 42, 45, 45, 47, 50, 50, 51, 60, 61, 63, 64, 132, 132, 134, 139, 143, 147, 254, 255, 260, 260, 265, 267, 271, 271, 275, 276, 277, 278, 291, 293, 294, 298, 299, 301]}, "(0, 0, ζ)": {"ζ = 0": [0, 0, 0, 25, 25, 25, 25, 36, 36, 37, 37, 39, 39, 70, 71, 119, 120, 136, 235, 235, 240, 240, 240, 240, 249, 249, 249, 249, 253, 253, 297, 298, 298, 300, 300, 301], "ζ = 3/4*": [7, 7, 19, 19, 19, 29, 29, 35, 35, 38, 38, 39, 39, 54, 86, 110, 127, 135, 235, 235, 238, 238, 242, 242, 247, 247, 251, 251, 253, 253, 297, 298, 298, 299, 300, 301], "ζ = 3/2": [14, 14, 14, 14, 32, 32, 32, 32, 37, 37, 38, 38, 39, 39, 99, 99, 132, 132, 236, 236, 237, 237, 244, 244, 246, 246, 252, 252, 253, 253, 297, 298, 298, 299, 301, 301]}}, "density_of_states": {"bin_width_cm-1": 20, "percent_of_modes": [0, 6, 17, 9, 2, 3, 11, 1, 0, 0, 0, 1, 12, 21, 17, 0]}, "mean_frequency_cm-1": 175, "mean_frequency_by_element_cm-1": {"Cd": 100, "S": 250}, "debye_temperature_of_the_mean_frequency_K": 335, "widest_gap_cm-1": 86, "branch_groups": [{"branches": 18, "range_cm-1": [0, 147], "kinetic_energy_percent": {"Cd": 88, "S": 12}}, {"branches": 18, "range_cm-1": [233, 301], "kinetic_energy_percent": {"S": 88, "Cd": 12}}], "zero_point_energy_meV_per_atom": 32.5, "vibrational_free_energy_meV_per_atom": {"50 K": 31, "100 K": 26, "200 K": 3, "298 K": -29, "600 K": -172, "1000 K": -421}, "vibrational_entropy_J_per_K_mol_atoms": {"50 K": 6.6, "100 K": 14.7, "200 K": 27.5, "298 K": 36.4, "600 K": 53.1, "1000 K": 65.7}, "isochoric_heat_capacity_J_per_K_mol_atoms": {"50 K": 8.8, "100 K": 15.1, "200 K": 21.2, "298 K": 23.1, "600 K": 24.5, "1000 K": 24.8}, "isochoric_specific_heat_at_298_K_J_per_g_K": 0.32, "mean_on_site_force_constant_N_per_m": {"Cd": 99, "S": 127}, "rms_displacement_along_one_axis_at_298_K_Å": {"Cd": 0.14, "S": 0.126}, "rms_displacement_along_one_axis_at_0_K_Å": {"Cd": 0.047, "S": 0.054}, "rms_displacement_by_axis_at_298_K_Å": {"Cd": {"c": 0.144, "perpendicular to c": 0.137}, "S": {"c": 0.128, "perpendicular to c": 0.124}}}, "measured": ["Measured on CdS (wurtzite, P63mc): Debye temperature 215 K (calorimetric, low-temperature limit).", "Measured on CdS (P63mc): Debye temperature 219 K.", "Measured on CdS (wurtzite, P63mc): Debye temperature 219 K (0 K).", "Measured on CdS (P63mc): heat capacity 48.68 J/(mol K) (298.15 K).", "Measured on CdS (P63mc): heat capacity 47.6 J/(mol K), or 23.8 J/(K·mol of atoms) (300 K).", "Measured on CdS (P63mc): heat capacity 49.62 J/(mol K) (300 K).", "Measured on CdS (F-43m): highest zone-centre phonon 246 cm⁻¹ (film, 4.1 nm, 100 K, in situ resonant Raman).", "Measured on CdS (wurtzite, P63mc): standard entropy 71 J/(mol K) (298 K)."], "structure": {"cell": {"a": 4.139, "c": 60.745}, "sites": [["Cd", "3a", 0, 0, 0], ["Cd", "3a", 0, 0, 0.1111], ["Cd", "3a", 0, 0, 0.2222], ["Cd", "3a", 0, 0, 0.3889], ["Cd", "3a", 0, 0, 0.6111], ["Cd", "3a", 0, 0, 0.8334], ["S", "3a", 0, 0, 0.0417], ["S", "3a", 0, 0, 0.1528], ["S", "3a", 0, 0, 0.2639], ["S", "3a", 0, 0, 0.4307], ["S", "3a", 0, 0, 0.6528], ["S", "3a", 0, 0, 0.8751]], "relaxed_in": "r²SCAN+rVV10", "starting_structure": "a calculated one from the Alexandria database"}, "ground_state": {"method": "r²SCAN+rVV10", "program": "dft", "energy_above_hull_meV_per_atom": 0, "magnetic_order": "none"}, "notes_on_the_results": {"notes": ["For the interpolation, each force constant, apart from the dipoles' part, which is summed by Ewald's method, is shared among its pair's periodic images, with weights that fall as the seventh power of their distance, and the shares are then adjusted to meet Born and Huang's conditions of rotational invariance and zero stress. That leaves the modes at the superlattice's own wavevectors as they were calculated.", "The optical frequencies at Γ are without the shift of the longitudinal modes, which takes none above the highest.", "The zone's boundary is listed only where a wave doubles the cell. The softest mode there has 78% of its kinetic energy on Cd and 22% on S, and moves the atoms mostly perpendicular to c.", "The dispersion's lines are in the reciprocal axes of the conventional cell, and run from Γ up to the wave that doubles the primitive cell. A point with * is interpolated, which is least sure for the lowest branches, and can make a real mode imaginary, or an imaginary one real. At ζ = 0 the longitudinal modes have their shift for that direction. On a superlattice under 10 Å across, a low mode with * can be off by half or more, as one was in our test of HfVGe."]}, "run_times": {"this_property": ["r²SCAN+rVV10 single point (12 atoms, 128 k-points): 30 s on 4 vCPUs (Intel Xeon).", "r²SCAN+rVV10 single point, 84 runs: from 12 s (12 atoms, 128 k-points) to 39 s (24 atoms, 64 k-points) on 16 vCPUs (AMD EPYC), summing to 37 min.", "r²SCAN DFPT permittivity and Born charges with their ground state (12 atoms, 49 k-points, 392-point k-mesh for the density and further k-points of its own for the field's response): 61 s on 16 vCPUs (AMD EPYC).", "phonopy, phonon spectrum and thermal properties from given force constants (12 atoms): 7 s on 4 vCPUs (Intel Xeon).", "phonopy, phonon spectrum and thermal properties from given force constants (12 atoms): 14 s on 1 vCPU (Intel Xeon).", "phonopy, phonon density of states from given force constants (12 atoms): 5 s on 1 vCPU (Intel Xeon).", "phonopy, phonon dispersion from given force constants (12 atoms): 1 s on 1 vCPU (Intel Xeon).", "Together these used 10 vCPU-hours."]}}